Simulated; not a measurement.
{"formula": "Gd2OS2", "space_group": "P2_1/c", "property": "band gap", "method": {"name": "HSE06, without phonons or spin–orbit coupling", "program": "dft", "known_error": "In our tests on 150 semiconductors to which it gave 1 to 4 eV, HSE06 missed the measured gap by 0.3 eV on average, and was up to about 1 eV too narrow in ionic ones."}, "notes": ["Whether the gap is direct is judged in the zone of the magnetic cell, which is twice as large as the crystal's primitive cell and folds its bands.", "HSE06 with spin–orbit coupling isn't set up here for magnets.", "The remaining notes are on the crystal's structure and ground state.", "r²SCAN can choose the wrong magnetic order, or give one to a crystal that really has none."], "caution": "The crystal's structure or ground state is in some doubt; see the notes after the results.", "values": {"band_gap_eV": 3.46, "gap_type": "indirect", "least_direct_gap_eV": 3.55, "band_gap_with_spin_orbit_eV": null}, "structure": {"cell": {"a": 8.356, "b": 6.999, "c": 6.928, "beta": 99.21}, "sites": [["Gd", "4e", 0.0777, 0.1406, 0.3178], ["Gd", "4e", 0.3619, 0.5545, 0.2492], ["O", "4e", 0.117, 0.0871, 0.6492], ["S", "4e", 0.1784, 0.6384, 0.5704], ["S", "4e", 0.4227, 0.2237, 0.47]], "relaxed_in": "r²SCAN", "starting_structure": "a measured one from the Crystallography Open Database"}, "ground_state": {"method": "r²SCAN", "program": "dft", "energy_above_hull_meV_per_atom": 4, "band_gap_eV": 2.73, "magnetic_order": "antiferromagnetic", "kind_of_order_is_decided_in_this_method": false}, "notes_on_the_results": {"notes": ["The remaining notes are on the crystal's structure and ground state.", "The magnetic order is undecided, since the lowest states are too close to rank with confidence."]}, "run_times": {"this_property": ["HSE06 single point with band energies (40 atoms, 12 k-points, bands at 7 k-points, spin-polarised): 2.2 min on 32 vCPUs (AMD EPYC)."]}}